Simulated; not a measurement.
{"formula": "La2W2O9", "space_group": "P-1", "property": "barrier to an ion's migration", "of": {"ion": "La", "charge": 3, "mechanism": "vacancy", "path": "the easiest"}, "method": {"name": "HSE06 in a supercell, on paths from nudged elastic bands in the learned potential PET-MAD", "program": "The DFT code, with UPET 0.3.1 and ASE 3.30 for the paths", "known_error": "In our tests on 21 barriers of charged defects in insulators, nearly all of them vacancies, HSE06 missed the measured one by 0.16 eV on average and was too low in 17, where r²SCAN missed by 0.13 eV; none of those had a charge of over 2, for which supercells err more; the highest of those barriers is about 2.7 eV."}, "notes": ["The barrier is the least energy, above the lowest form of one isolated vacancy, at which the hops that were found join into an endless path. The energy to make the vacancy, its binding to other defects, and zero-point motion are left out.", "The supercell has 52 atoms and repeats every 8.4 Å, with the crystal's lattice held. The vacancy is made by removing La³⁺, against a uniform background charge, so no polaron goes with it. A real vacancy may take a lower charge than that. The lattice is r²SCAN's, and HSE06's own could give another barrier. The potential has no notion of charge, so its own energies may be those of another charge.", "The potential's own figures come from structures that the learned potential PET-MAD relaxed and DFT didn't. The potential was trained on r²SCAN, and has no notion of charge.", "HSE06 samples the supercell's whole zone with one special k-point.", "Within one search, any second potential only recalculates the energies, with no atom moved, and its figures aren't given here.", "An element's sites are numbered in the order in which the structure lists them.", "Fixed settings of the search for hops, unless a run says otherwise: BFGS relaxes the defect's forms to 0.015 eV/Å or for 150 steps, whichever comes first. Each hop is first relaxed halfway along, in up to 5 of the roomiest ways past the atoms in between. Only hops that may bear on a barrier, and a few more, get a band, by one of those ways. Another way gets one only if its middle lies below that band's top, so a lower way can be missed. A band starts with 5 to 9 images between its ends, and has springs of 1 eV/Å² and the improved tangent. FIRE moves it to 0.3 eV/Å or for 25 steps, and then, with its top image climbing and looser limits for the others, to 0.04 eV/Å or for 80 steps. A band that passes a resting place is split there. A top image that hasn't settled is then moved on its own, by BFGS. A hop is given up if its ends relax to other places, if over 0.12 eV/Å is left on its top image, or if an atom jumps over 2.2 Å between images. In a larger cell BFGS relaxes each form and saddle to 0.01 eV/Å or for 110 steps, with a saddle kept from moving along its unstable mode, or along its band if none is found. It counts as lost there if its fastest atom's distance to one of its 4 nearest neighbours changes by over 0.3 Å. Any band still running 120 minutes into the search is stopped, and so is any relaxation at 180 minutes.", "Fixed settings of the denser bands in PET-MAD: up to 12 hops that still have no saddle, and may decide the easiest path or the barrier that was asked for, get such bands from two starts, and keep the lower. Those have 7 to 35 images between their ends, whatever number the run has set, and springs of 5 eV/Å². FIRE moves them whole for up to 250 steps, and only then do their top images climb, by BFGS. They are given up 220 minutes into the search, and in this potential the search's other two limits on time are 180 minutes longer than usual.", "Fixed settings of DFT's correction of a hop: it takes up to 10 quasi-Newton steps, which start from the potential's force constants and move no atom over 0.2 Å. They end once the next is predicted to change the energy by under 0.02 eV, or 0.06 after the last that is allowed, and that change is added. A saddle whose first forces reach 0.15 eV/Å (rms) is also tested by a step off it, if any step is left. HSE06 takes its own such steps after the semilocal functional's, from that one's geometry and force constants wherever it has settled the cell.", "The values leave out spin–orbit coupling.", "The remaining notes are on the crystal's structure and ground state.", "In a wide-gap oxide of Ti, V, Nb, Ta, Mo or W, the gap in r²SCAN is typically 0 to 15% below the measured edge of absorption, by our tests."], "caution": "Some of these results are doubtful; see the notes after them.", "values": {"barrier_eV": 2.88, "path_crosses_the_crystal": "along a", "hops_calculated_in_DFT": [{"between": "La2 and La2", "length_Å": 4.01, "saddle_above_the_lowest_form_eV": 1.89}, {"between": "La1 and La2", "length_Å": 3.97, "saddle_above_the_lowest_form_eV": 2.59}, {"between": "La1 and La2", "length_Å": 4.07, "direction": "along [2 −1 0]", "saddle_above_the_lowest_form_eV": 2.88}, {"between": "La1 and La2", "length_Å": 4.66, "saddle_above_the_lowest_form_eV": 3.0}, {"between": "La1 and La1", "length_Å": 4.26, "saddle_above_the_lowest_form_eV": 3.01}, {"between": "La1 and La1", "length_Å": 4.13, "saddle_above_the_lowest_form_eV": 3.04}, {"between": "La1 and La2", "length_Å": 4.32, "saddle_above_the_lowest_form_eV": 3.16}], "energy_above_the_lowest_form_eV": {"La1": 0.0, "La2": 0.45}, "neighbours_of_the_moving_ion": {"at_the_limiting_saddle": "4 O at 2.16 to 2.50 Å", "nearest_other_atom_there": "O at 2.59 Å", "nearest_O_when_it_is_on_its_lattice_site": "9 at 2.46 to 2.69 Å"}, "by_the_learned_potential_alone": {"barrier_without_size_correction_eV": null, "energies_along_the_limiting_hop_without_size_correction_eV": [0.99, 1.31, 1.97, 3.07, 3.79, 3.3, 1.78, 1.24, 1.16], "limiting_hop_bows_by_Å": 0.8}}, "structure": {"cell": {"a": 7.048, "b": 7.292, "c": 7.304, "alpha": 70.42, "beta": 83.41, "gamma": 84.98}, "sites": [["La", "2i", 0.124, 0.4123, 0.2708], ["La", "2i", 0.3427, 0.8486, 0.742], ["W", "2i", 0.2219, 0.9385, 0.2711], ["W", "2i", 0.3435, 0.3543, 0.7971], ["O", "2i", 0.0091, 0.0955, 0.2288], ["O", "2i", 0.1581, 0.7459, 0.4909], ["O", "2i", 0.1545, 0.354, 0.65], ["O", "2i", 0.1818, 0.5282, 0.9038], ["O", "2i", 0.2275, 0.8181, 0.0887], ["O", "2i", 0.3127, 0.0899, 0.4166], ["O", "2i", 0.3564, 0.1973, 0.0544], ["O", "2i", 0.4786, 0.4649, 0.292], ["O", "2i", 0.4873, 0.1542, 0.7233]], "relaxed_in": "r²SCAN", "starting_structure": "a measured one from the Crystallography Open Database"}, "ground_state": {"method": "r²SCAN", "program": "dft", "energy_above_hull_meV_per_atom": 0, "magnetic_order": "none"}, "notes_on_the_results": {"notes": ["As the potential relaxes it in this supercell, without DFT, the vacancy is lowest at La2. It is 0.99 eV higher at La1.", "The potential, which knows no charge, moves atoms of another element by over 0.7 Å, so DFT also started the charged vacancy without that move. From both starts DFT left those atoms in the same places, to within 0.6 Å, though these needn't be where the potential put them.", "The potential's figures are counted from its own lowest form, which it puts 0.99 eV below the one that is lowest in HSE06.", "The barrier isn't corrected for the strain between the defect and its periodic copies, which is often worth 0.1 eV. The potential's correction, from a cell of 312 atoms (16.2 Å), wasn't applied, since the potential misses HSE06's energy for a form or saddle here by over 0.2 eV. With the larger cell's energies, the potential's own barrier would go from 3.79 to 3.10 eV. No elastic band was run there, and its forms and saddles were only relaxed again, so one of them may have turned into another. By a sum over point charges, the charge's interaction with its copies makes the barrier too high by about 2.7 eV divided by the static permittivity, which wasn't calculated.", "For comparison, r²SCAN by the DFT code puts the limiting saddle 3.03 eV above the same form of the vacancy, in the same supercell, where HSE06 has 2.88.", "On the vacancy as r²SCAN had relaxed it, HSE06 found forces of 0.32 eV/Å (rms), and took 1 step, which moved atoms by up to 0.06 Å. On the saddle as r²SCAN had relaxed it, HSE06 found forces of 0.32 eV/Å (rms), and took 1 step, which moved atoms by up to 0.07 Å.", "HSE06's barrier was sought only for the easiest path. In the semilocal functional, the easiest path takes 3.03 eV, and joining hops into one network in all three directions takes 3.21 eV, by a calculation that rests partly on structures which only the potential relaxed.", "The potential's own barrier has no value, since the vacancy's forms shift against each other by 4.11 eV between supercells of 52 and 312 atoms. Taken as they stand, its energies give 3.79 eV in this supercell. The potential's own barrier is rough, as any over 3 eV is, since a potential learns few cells that are so squeezed.", "The search follows a limited number of forms and hops, and can miss a lower path. Of 10 candidate hops, 7 were followed to a saddle. The search dropped 3 of the 10 beforehand, for lying over about 5 eV halfway or for sliding to another resting place."]}, "run_times": {"this_property": ["HSE06 single point, 31 runs: from 20 s (26 atoms, 12 k-points) to 33 s (51 atoms, 1 k-point, charged cell) on 16 vCPUs (AMD EPYC), summing to 13 min.", "r²SCAN single point, 9 runs: from 10 s to 12 s (both of those: 51 atoms, 1 k-point, charged cell) on 4 vCPUs (AMD EPYC), summing to 1.7 min.", "The learned potential PET-MAD, relaxations and nudged elastic bands for a vacancy's hops, then single points of the smaller cell in PET-OMat (51 atoms, at least 7 paths, minima and saddles relaxed again with 311 atoms): 18 min on 16 vCPUs (AMD EPYC).", "The learned potential PET-MAD, finite-difference Hessian to precondition DFT's steps, 10 runs (51 atoms): 31 to 57 s each on 4 vCPUs, summing to 6.2 min.", "r²SCAN single point, 40 runs (51 atoms, 1 k-point, charged cell): 10 to 23 s each on 4 vCPUs (AMD EPYC), summing to 10 min.", "Together these used 9.3 vCPU-hours."]}}